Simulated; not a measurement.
{"formula": "Cs3Nd2HoO6", "space_group": "C2/m", "property": "relaxed structure and formation energy", "method": {"name": "r²SCAN", "program": "our DFT code", "known_error": "On compounds of trivalent lanthanides with 4f in the core in our tests, it missed measured volumes by 1.5% and five formation enthalpies by 0.1 eV per atom on average. Its competing phases and elements may have used any of our builds. Put on one zero, their energies agreed within 0.13 meV per atom in nine of ten, but about one magnetic run in fifty ended in another state."}, "notes": ["A learned potential took the relaxation's first steps, and DFT finished it. No distortion of lower symmetry was looked for, except any that an order of spins or orbitals brings, so the crystal may be unstable against one.", "The hull is built from a list of measured and predicted phases of these elements, in the same method. Most of those were relaxed by a learned potential and then loosely by DFT, which in a few left the potential's cell as it was.", "A label such as Cs1 counts that element's sites, in the structure's order.", "The formation energy is relative to bcc Cs, double hcp Nd, hcp Ho (taken without spin, though weak 5d moments would lower that metal by about 20 meV per atom in r²SCAN with 4f frozen) and O₂ molecules.", "Our list of phases has no other structure of this formula, so none was compared.", "Nd and Ho are calculated as trivalent, with their 4f electrons held in the core, so those moments and levels are left out. Their PAW files are pslibrary's, regenerated with an added f projector that was set by agreement with VASP.", "Holding 4f in the core leaves false steps in formation energy from one lanthanide to the next. In our tests against measurement, and relative to La₂O₃, the sesquioxides in plain r²SCAN are bound too weakly by 0.4 eV for each Pr, 0.25 for Nd and 0.1 for Sm, and too strongly by up to 0.1 for Tb to Er and 0.2 for Tm. Gd's and Lu's, with 4f in the valence, are 0.15 and 0.2 too weak on that scale. The steps are smaller in alloys. The energy above the hull mostly cancels these steps. A frozen 4f shell overstates the lanthanides' contraction. In our r²SCAN tests against measured cells, insulators' volumes were typically 2% too large with Pr or Nd and 1 to 2% too small with Dy to Tm, against 0.5% too large with Y, La or Lu.", "The gap in r²SCAN is usually too narrow, but the 4f levels that are left out, above all Pr's and Tb's, can really lie inside a wide gap, and make the real one narrower still."], "values": {"formation_energy_eV_per_atom": -2.801, "energy_above_hull_meV_per_atom": 9, "band_gap_eV": 3.04, "gap_is_direct": false, "least_direct_gap_eV": 3.1, "density_g_per_cm3": 6.7, "volume_Å3_per_atom": 19.59, "magnetic_order_without_4f_moments": "none", "dimensions_of_bonding": 3, "is_polar": false, "nearest_neighbours_Å": {"Ho–O": 2.32, "Nd–O": 2.43, "Cs–O": 3.07}, "neighbours": {"Cs1": "6 O (4 at 3.07 and 2 at 3.15 Å)", "Cs2": "6 O (4 at 3.07 and 2 at 3.16 Å)", "Nd": "6 O at 2.43 Å [NdO₆ octahedron, angles 78 to 99°]", "Ho": "6 O at 2.32 Å [HoO₆ octahedron, angles 83 to 97°]", "O1": "1 Ho at 2.32 Å, 2 Nd at 2.43 Å and 3 Cs (2 at 3.07 and 1 at 3.15 Å)", "O2": "1 Ho at 2.32 Å, 2 Nd at 2.43 Å and 3 Cs (2 at 3.07 and 1 at 3.16 Å)"}, "shortest_distances_of_other_pairs_Å": {"Cs–Cs": 3.61, "Nd–Ho": 3.62, "Nd–Nd": 3.62}, "lowest_mixture_of_other_formulas": [{"formula": "CsNdO2", "space_group": "P6_3/mmc", "share_of_atoms": 0.667, "formation_energy_eV_per_atom": -2.752, "structure_is_from": "the Materials Project"}, {"formula": "CsHoO2", "space_group": "P6_3/mmc", "share_of_atoms": 0.333, "formation_energy_eV_per_atom": -2.926, "structure_is_from": "the Materials Project"}], "energy_above_that_mixture_meV_per_atom": 9}, "structure": {"cell": {"a": 6.278, "b": 10.873, "c": 7.198, "beta": 106.88}, "sites": [["Cs", "2a", 0, 0, 0], ["Cs", "4g", 0, 0.3341, 0], ["Nd", "4h", 0, 0.1668, 0.5], ["Ho", "2d", 0, 0.5, 0.5], ["O", "4i", 0.2354, 0, 0.6685], ["O", "8j", 0.2163, 0.3397, 0.6678]], "relaxed_in": "r²SCAN", "before_relaxation": {"source": "a calculated one from the Alexandria database", "space_group": "C2/m", "cell": {"a": 6.324, "b": 10.955, "c": 7.243, "beta": 106.9}, "sites": [["Cs", "2a", 0, 0, 0], ["Cs", "4g", 0, 0.3341, 0], ["Nd", "4h", 0, 0.1667, 0.5], ["Ho", "2d", 0, 0.5, 0.5], ["O", "4i", 0.2339, 0, 0.668], ["O", "8j", 0.2168, 0.3391, 0.6673]]}}, "notes_on_the_results": {"notes": ["Through its 6 O, Nd shares edges with 3 Nd and 3 Ho. Through its 6 O, Ho shares edges with 6 Nd. That count leaves out Cs.", "No moments survive from a start with parallel spins.", "The band gap is indirect, from Γ to the zone-boundary point k = (0, 1, 0). The least direct gap lies at the zone-boundary point k = (0, 1, 0). Here k is in the reciprocal axes of the conventional cell."]}, "run_times": {"relaxation_and_ground_state": ["The learned potential PET-OMat, first guess at the structure, which DFT may not use (12 atoms): 8 s on 4 vCPUs (AMD EPYC).", "Our DFT code, r²SCAN single point, 2 runs (12 atoms): 22 s (45 k-points, spin-polarised) and 42 s (180 k-points) on 4 vCPUs (Intel Xeon).", "Our DFT code, r²SCAN relaxation (12 atoms, 45 k-points, 6 steps): 28 s on 4 vCPUs (Intel Xeon).", "Our DFT code, r²SCAN single point with band energies, 2 runs (12 atoms, 45 k-points): 9 s (bands at 108 k-points) and 24 s (bands at 84 k-points) on 16 vCPUs (Intel Xeon).", "Our DFT code, r²SCAN single point with band energies (12 atoms, 45 k-points, bands at 27 k-points): 9 s on 4 vCPUs (Intel Xeon).", "Together these used 16 vCPU-minutes."]}}